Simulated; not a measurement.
{"material": "amorphous ZrO₂", "defect": "Os in place of Zr", "method": "These results are calculated by density functional theory, in the hybrid HSE06 unless a key names another functional. The film is modelled by 6 periodic cells, with no surface, which were chosen from 12 for a low energy and a wide gap. First the learned potential PET-MAD-S 1.6 quenched them from the melt at about 70 K/ps, with springs to keep hot anions from pairing. r²SCAN then aged each by keeping whichever of over 100 local disturbances lowered it, and r²SCAN+rVV10 relaxed it to zero stress. Plain r²SCAN then relaxed its atoms once more. Each site is a random Zr atom of a cell. The film only relaxes about the defect, and isn't melted or annealed with it, so an impurity that was there during growth may be bonded otherwise. Our plane-wave PAW DFT code relaxed each charge at fixed volume and spin, first in r²SCAN (500 eV) from distorted starts and from the neighbouring charges' structures, and then in HSE06 (450 eV) from the best of those, at Γ. Spin–orbit coupling and zero-point motion are left out. Charged cells have Kumagai and Oba's correction, and vertical levels that of Gake et al., both in our own code, with the film's dielectric constants from perturbation theory in r²SCAN, at Γ in one to three of its cells.", "known_error": "In our tests, mostly on vacancies, H and main-group guests in oxides and nitrides, a site's thermodynamic level in HSE06 moved by 0.05 eV in VASP at the same structures (root mean square), by 0.2 in a cell four times as large, and by 0.2 with 60% more starts, which moved a mean of six sites by 0.1. Most hardly moved, and a few by 1 eV or more. Those starts moved HSE06's vertical levels by 0.4 eV, and formation energies in both HSE06 and r²SCAN by 0.2, apart from two sites in Si₃N₄. Where we compared them, HSE06's gaps of such cells lay from about 1.5 eV under measured ones (SiO₂ and AlN) to about 1 over (Nb₂O₅), so whether a level near an edge is in a real film's gap isn't settled.", "check_against_measurements": "In HSE06, eleven vertical levels in amorphous oxides were 0.9 eV from measured absorption, photoemission and detrapping energies (root mean square), which misses our bar of 0.6, though an absorption also has the attraction that these leave out. The error in a change was 1.2 eV, against 2.1 for predicting none. HSE06's thermodynamic levels in two silicate glasses failed against redox potentials in melts: under 80% of pairs were in order, and changes were worse than predicting none. A melt compensates each charge and these cells don't, and the errors follow the defect's charge, by about 1 eV for each unit.", "definitions": "A level is the Fermi level at which two relaxed charges are equal in energy, whatever barrier lies between them. A vertical level keeps the atoms of its first charge, and has no attraction between electron and hole. Each method's edges are its own highest filled and lowest empty levels of the same cell with nothing added. They can be tail states, and they and the film's own traps can lie on the miscoordinated atoms that a fast quench leaves. U is the level at which a charge gains an electron less that at which it loses one. It is given only at sites where every carrier is on or beside the defect, and the spin on the Os changes in both steps with no bond between anions made or broken, so its mean needn't be the difference of the mean levels. A carrier counts as spread if under about half of it lies in a sphere of 15 atoms' volume. So small a cell can't hold a shallow, hydrogen-like state. A state with no unpaired electron is spin-restricted. Each method has its own state of each charge, which is the lowest that it found, except that one with a spread carrier has to be 0.7 eV lower to count, and one with a carrier trapped elsewhere 0.5 eV. Charges that weren't tried can be lower, as the film itself can trap further carriers. A bond is any contact within 0.45 Å of the covalent radii's sum that no third atom bridges at over 80°. Formation energies have the Fermi level at the method's own valence edge, and exchange atoms with hcp Os and ω-Zr. They leave out what the glass itself gained, where undoing the defect shows a gain. If the Os held all the change, its formal valence would be the charge plus 4. An atom's spin or share is that in its Voronoi cell.", "charges_tried": ["+2", "+1", "0", "−1", "−2"], "site": "5 of 6", "place_angstrom": [4.27, 6.28, 7.85], "bonds_of_the_Zr_that_was_there_in_r2scan": "O at 2.05, O at 2.06, O at 2.09, O at 2.13, O at 2.21, O at 2.26 Å", "the_host_cells_atoms_by_number_of_bonds_in_r2scan": {"O": {"2": 2, "3": 42, "4": 27, "5": 1}, "Zr": {"5": 1, "6": 13, "7": 16, "8": 6}}, "structure_before_relaxing_made_from_the_r2scan_host": {"lattice_angstrom": [[11.204, 0.225, 0.148], [0.222, 10.818, -0.21], [0.147, -0.21, 11.094]], "positions_angstrom": {"O1": [10.89, 10.2, 6.5], "O2": [0.36, 4.47, 8.98], "O3": [2.7, 1.7, 4.26], "O4": [1.97, 10.28, 7.81], "O5": [10.08, 2.82, 10.54], "O6": [5.48, 2.83, 4.78], "O7": [5.04, 0.45, 3.21], "O8": [6.17, 8.89, 4.09], "O9": [1.92, 9.09, 10.5], "O10": [4.14, 3.15, 9.76], "O11": [0.84, 1.11, 2.37], "O12": [7.77, 1.85, 2.73], "O13": [2.63, 1.55, 0.39], "O14": [1.19, 3.8, 0.32], "O15": [4.67, 7.08, 9.78], "O16": [3.24, 2.9, 6.46], "O17": [1.28, 7.68, 4.29], "O18": [2.52, 5.21, 7.84], "O19": [7.47, 0.06, 6.06], "O20": [2.7, 5.44, 1.47], "O21": [10.28, 1.81, 4.56], "O22": [6.87, 7.38, 0.7], "O23": [0.3, 4.13, 6.04], "O24": [10.19, 2.56, 7.76], "O25": [10.8, 9.93, 1.43], "O26": [4.38, 7.54, 1.71], "O27": [7.12, 6.85, 3.22], "O28": [11.03, 7.25, 10.78], "O29": [4.79, 0.23, 5.97], "O30": [9.69, 4.94, 4.52], "O31": [9.7, 10.87, 9.05], "O32": [9.7, 5.46, 0.85], "O33": [10.07, 2.91, 2.05], "O34": [9.14, 7.84, 1.9], "O35": [2.51, 10.11, 5.38], "O36": [2.15, 5.13, 4.26], "O37": [9.0, 8.88, 10.55], "O38": [9.23, 0.97, 0.76], "O39": [6.36, 2.26, 7.9], "O40": [8.51, 8.19, 6.68], "O41": [6.8, 10.05, 9.03], "O42": [8.43, 10.26, 3.4], "O43": [9.81, 7.74, 4.38], "O44": [4.18, 0.34, 8.48], "O45": [7.2, 5.64, 5.64], "O46": [0.42, 6.78, 6.59], "O47": [3.89, 7.79, 4.62], "O48": [4.35, 9.53, 10.66], "O49": [1.83, 1.82, 8.64], "O50": [10.95, 10.18, 3.94], "O51": [1.6, 7.66, 1.62], "O52": [2.91, 10.03, 2.82], "O53": [8.48, 4.42, 7.31], "O54": [7.82, 2.66, 5.45], "O55": [4.72, 5.53, 3.45], "O56": [4.66, 5.13, 5.95], "O57": [5.74, 7.42, 6.9], "O58": [7.32, 7.23, 9.29], "O59": [0.99, 1.46, 6.32], "O60": [2.79, 7.69, 7.61], "O61": [0.53, 0.34, 10.2], "O62": [7.14, 1.96, 10.75], "O63": [0.31, 8.46, 8.47], "O64": [6.81, 9.99, 0.74], "O65": [9.6, 6.25, 8.82], "O66": [7.54, 4.67, 2.09], "O67": [2.15, 6.25, 10.26], "O68": [5.98, 4.94, 8.21], "O69": [3.77, 3.03, 2.38], "O70": [11.19, 6.23, 2.79], "O71": [7.97, 4.44, 10.28], "O72": [5.27, 4.54, 0.44], "Zr73": [6.42, 3.89, 6.37], "Zr74": [3.07, 7.94, 0.08], "Zr75": [6.74, 1.24, 4.27], "Zr76": [5.82, 5.89, 1.76], "Zr77": [6.13, 8.51, 10.31], "Zr78": [9.62, 4.12, 9.04], "Zr79": [8.42, 3.24, 0.89], "Zr80": [3.2, 1.03, 2.34], "Zr81": [0.26, 2.06, 0.53], "Zr82": [7.96, 0.06, 10.62], "Zr83": [11.11, 0.8, 8.26], "Zr84": [11.08, 8.49, 2.81], "Zr85": [0.84, 6.49, 8.65], "Zr86": [8.92, 6.85, 10.73], "Zr87": [10.99, 9.47, 10.43], "Zr88": [6.07, 3.49, 9.68], "Zr89": [9.68, 0.8, 2.75], "Zr90": [3.67, 3.69, 4.51], "Zr91": [6.09, 0.3, 7.6], "Zr92": [0.67, 5.75, 0.69], "Zr93": [7.34, 8.83, 2.36], "Zr94": [0.93, 0.61, 4.47], "Zr95": [1.55, 3.49, 7.53], "Zr96": [9.26, 9.5, 5.44], "Zr97": [7.84, 6.55, 7.5], "Zr98": [3.29, 3.73, 0.51], "Zr99": [2.96, 0.88, 6.88], "Zr100": [2.69, -0.08, 9.9], "Zr101": [9.7, 3.31, 5.79], "Zr102": [1.42, 8.63, 6.53], "Zr103": [9.01, 5.92, 2.86], "Zr104": [5.75, 6.85, 4.9], "Zr105": [2.85, 6.77, 3.14], "Zr106": [4.32, 9.78, 4.24], "Zr107": [0.25, 5.83, 4.84], "Os108": [4.27, 6.28, 7.85]}}, "gap_in_hse06_ev": 5.26, "gap_in_r2scan_ev": 4.09, "levels": [{"charges": "+2/+1", "above_valence_edge_in_hse06_ev": 1.72, "below_conduction_edge_in_hse06_ev": 3.54, "above_valence_edge_in_r2scan_ev": 1.16}, {"charges": "+1/0", "above_valence_edge_in_hse06_ev": 3.06, "below_conduction_edge_in_hse06_ev": 2.2, "above_valence_edge_in_r2scan_ev": 2.42}, {"charges": "0/−1", "above_valence_edge_in_hse06_ev": 3.73, "below_conduction_edge_in_hse06_ev": 1.53, "above_valence_edge_in_r2scan_ev": 3.02}, {"charges": "−1/−2", "above_valence_edge_in_hse06_ev": 4.29, "below_conduction_edge_in_hse06_ev": 0.97, "above_valence_edge_in_r2scan_ev": 3.52}], "vertical_levels": [{"from_charge": "+2", "to_charge": "+1", "above_valence_edge_in_hse06_ev": 2.87, "below_conduction_edge_in_hse06_ev": 2.39}, {"from_charge": "+1", "to_charge": "+2", "above_valence_edge_in_hse06_ev": 0.69, "below_conduction_edge_in_hse06_ev": 4.57}, {"from_charge": "+1", "to_charge": "0", "above_valence_edge_in_hse06_ev": 3.89, "below_conduction_edge_in_hse06_ev": 1.37}, {"from_charge": "0", "to_charge": "+1", "above_valence_edge_in_hse06_ev": 2.18, "below_conduction_edge_in_hse06_ev": 3.08}, {"from_charge": "0", "to_charge": "−1", "above_valence_edge_in_hse06_ev": 4.58, "below_conduction_edge_in_hse06_ev": 0.68}, {"from_charge": "−1", "to_charge": "0", "above_valence_edge_in_hse06_ev": 2.9, "below_conduction_edge_in_hse06_ev": 2.36}, {"from_charge": "−1", "to_charge": "−2", "above_valence_edge_in_hse06_ev": 5.26, "below_conduction_edge_in_hse06_ev": -0.01, "notes_on_hse06": ["Here it lies within the conduction band."]}, {"from_charge": "−2", "to_charge": "−1", "above_valence_edge_in_hse06_ev": 3.22, "below_conduction_edge_in_hse06_ev": 2.04}], "u_by_charge_in_hse06_ev": {"+1": 1.34, "0": 0.68, "−1": 0.55}, "states_in_hse06": [{"charge": "+2", "unpaired_electrons": 2, "carriers": "on or beside the defect", "lowest_of_the_charges_tried_at_fermi_levels": "below 1.72 eV", "formation_energy_in_r2scan_ev": 5.67, "correction_included_in_hse06_ev": 0.29, "bonds_of_the_added_Os": "O at 1.80, O at 1.85, O at 1.91, O at 1.92, O at 2.06, O at 2.07 Å", "atoms_with_most_spin": [{"atom": "Os108", "spin": 1.28}, {"atom": "O60", "spin": 0.19, "from_the_added_atom_angstrom": 1.9, "bonds": "Os at 1.91, Zr at 1.99 Å"}, {"atom": "O15", "spin": 0.14, "from_the_added_atom_angstrom": 1.8, "bonds": "Os at 1.85, Zr at 2.26, Zr at 2.45 Å"}, {"atom": "O18", "spin": 0.11, "from_the_added_atom_angstrom": 1.8, "bonds": "Os at 1.80, Zr at 2.17 Å"}], "other_minima": [{"uncorrected_energy_over_this_in_hse06_ev": 0.26, "unpaired_electrons": 0}], "unpaired_electrons_tried_in_either_method": [0, 2], "starts": {"HSE06": 2, "r²SCAN": 10}, "largest_force_ev_per_angstrom": 0.028, "relaxed_positions_of_atoms_that_moved_over_0.15_angstrom": {"O10": [4.21, 2.98, 9.84], "O15": [4.51, 6.98, 9.44], "O18": [2.95, 5.11, 7.98], "O26": [4.34, 7.47, 1.56], "O48": [4.34, 9.36, 10.51], "O60": [3.02, 7.55, 7.29], "O67": [1.99, 6.25, 10.19], "Zr85": [0.5, 6.52, 8.74]}}, {"charge": "+1", "unpaired_electrons": 3, "carriers": "on or beside the defect", "lowest_of_the_charges_tried_at_fermi_levels": "above 1.72 eV and below 3.06 eV", "formation_energy_in_r2scan_ev": 6.84, "correction_included_in_hse06_ev": 0.07, "bonds_of_the_added_Os": "O at 1.89, O at 1.94, O at 1.98, O at 2.01, O at 2.01, O at 2.06 Å", "atoms_with_most_spin": [{"atom": "Os108", "spin": 2.02}, {"atom": "O60", "spin": 0.2, "from_the_added_atom_angstrom": 1.9, "bonds": "Os at 1.89, Zr at 1.99 Å"}, {"atom": "O18", "spin": 0.2, "from_the_added_atom_angstrom": 1.9, "bonds": "Os at 1.94, Zr at 2.03, Zr at 2.51 Å"}, {"atom": "O57", "spin": 0.13, "from_the_added_atom_angstrom": 2.0, "bonds": "Os at 1.98, Zr at 2.15, Zr at 2.26 Å"}], "other_minima": [{"uncorrected_energy_over_this_in_hse06_ev": 0.55, "unpaired_electrons": 1}], "unpaired_electrons_tried_in_either_method": [1, 3], "starts": {"HSE06": 2, "r²SCAN": 10}, "largest_force_ev_per_angstrom": 0.021, "relaxed_positions_of_atoms_that_moved_over_0.15_angstrom": {"O10": [4.18, 3.0, 9.83], "O15": [4.55, 7.13, 9.51], "O18": [2.72, 5.23, 8.0], "O26": [4.34, 7.46, 1.59], "O56": [4.58, 5.29, 5.97], "O60": [3.08, 7.63, 7.24], "O68": [5.82, 4.95, 8.18], "Zr85": [0.64, 6.44, 8.72], "Os108": [4.33, 6.28, 7.7]}}, {"charge": "0", "unpaired_electrons": 2, "carriers": "on or beside the defect", "lowest_of_the_charges_tried_at_fermi_levels": "above 3.06 eV and below 3.73 eV", "formation_energy_in_r2scan_ev": 9.25, "bonds_of_the_added_Os": "O at 1.95, O at 2.02, O at 2.03, O at 2.04, O at 2.04, O at 2.14 Å", "atoms_with_most_spin": [{"atom": "Os108", "spin": 1.48}, {"atom": "O15", "spin": 0.11, "from_the_added_atom_angstrom": 2.0, "bonds": "Os at 2.04, Zr at 2.15, Zr at 2.16 Å"}], "other_minima": [{"uncorrected_energy_over_this_in_hse06_ev": 0.68, "unpaired_electrons": 4}], "unpaired_electrons_tried_in_either_method": [0, 2, 4], "starts": {"HSE06": 2, "r²SCAN": 11}, "largest_force_ev_per_angstrom": 0.03, "relaxed_positions_of_atoms_that_moved_over_0.15_angstrom": {"O15": [4.56, 7.17, 9.53], "O18": [2.6, 5.24, 7.96], "O60": [2.98, 7.63, 7.29]}}, {"charge": "−1", "unpaired_electrons": 1, "carriers": "on or beside the defect", "lowest_of_the_charges_tried_at_fermi_levels": "above 3.73 eV and below 4.29 eV", "formation_energy_in_r2scan_ev": 12.27, "correction_included_in_hse06_ev": 0.08, "bonds_of_the_added_Os": "O at 1.97, O at 2.09, O at 2.10, O at 2.12, O at 2.15, O at 2.17 Å", "atoms_with_most_spin": [{"atom": "Os108", "spin": 0.8}], "other_minima": [{"uncorrected_energy_over_this_in_hse06_ev": 0.23, "unpaired_electrons": 3}], "unpaired_electrons_tried_in_either_method": [1, 3, 5], "starts": {"HSE06": 2, "r²SCAN": 14}, "largest_force_ev_per_angstrom": 0.03, "relaxed_positions_of_atoms_that_moved_over_0.15_angstrom": {"O15": [4.58, 7.24, 9.59], "O57": [5.95, 7.45, 6.93], "O60": [3.0, 7.65, 7.25], "Os108": [4.34, 6.27, 7.67]}}, {"charge": "−2", "unpaired_electrons": 0, "carriers": "on or beside the defect", "lowest_of_the_charges_tried_at_fermi_levels": "above 4.29 eV", "formation_energy_in_r2scan_ev": 15.79, "correction_included_in_hse06_ev": 0.26, "bonds_of_the_added_Os": "O at 2.08, O at 2.10, O at 2.15, O at 2.16, O at 2.17, O at 2.20 Å", "other_minima": [{"uncorrected_energy_over_this_in_hse06_ev": 0.1, "unpaired_electrons": 0}, {"uncorrected_energy_over_this_in_hse06_ev": 0.67, "unpaired_electrons": 2, "carriers": "some trapped elsewhere in the film"}, {"uncorrected_energy_over_this_in_hse06_ev": 0.84, "unpaired_electrons": 4, "carriers": "some trapped elsewhere in the film"}], "unpaired_electrons_tried_in_either_method": [0, 2, 4], "starts": {"HSE06": 4, "r²SCAN": 14}, "largest_force_ev_per_angstrom": 0.016, "relaxed_positions_of_atoms_that_moved_over_0.15_angstrom": {"O3": [2.61, 1.79, 4.15], "O7": [4.96, 0.6, 3.18], "O8": [6.21, 9.19, 3.91], "O10": [4.21, 3.01, 9.86], "O15": [4.56, 7.32, 9.64], "O18": [2.65, 5.12, 7.99], "O20": [2.56, 5.36, 1.6], "O47": [3.94, 7.87, 4.5], "O48": [4.33, 9.62, 10.81], "O56": [4.56, 4.96, 6.01], "O57": [5.95, 7.58, 7.12], "O60": [2.75, 7.55, 7.51], "O72": [5.21, 4.73, 0.4], "Zr85": [1.06, 6.46, 8.66], "Zr104": [5.39, 6.71, 5.38], "Os108": [4.38, 6.24, 7.73]}}]}